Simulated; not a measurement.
{"material": "amorphous SiO₂/largely crystalline HfO₂ with an oxide layer of 50% Ba and 50% Yb", "family": "dipole layers between amorphous silica and largely crystalline hafnia", "design": {"dopant": "Ba", "codopant": "Yb", "share": 50}, "added_cations_1e14_per_cm2": {"Ba": 3.63, "Yb": 3.63}, "method": "Learned potentials made this structure. NEP89 quenched the two films, and PET-MAD relaxed them, and then, with every mass set to 25 u, melted the middle of the stack at 5000 K, held it at 3200 K for 4.5 ps, cooled it to 1400 K in 9 ps and then to 100 K, and relaxed it. r²SCAN in VASP at 420 eV (PAW, Γ point, dipole correction) then relaxed it for up to 12 steps, towards 0.12 eV/Å. Atoms tagged 0 stayed where the potentials put them, and those tagged 2 moved as one body. A threshold shift is the vacuum step of a blank, which is the same stack with a layer of HfO₂, less this stack's. The learned potential is poor for open 4f shells, so it melted Lu in place of Yb, and only the DFT relaxation tells the two apart. There Yb is trivalent, with its 4f electrons held in the core, so their levels are left out of the gap. Our DFT code has no PAW file of Eu, Gd or Yb with 4f in the core, so VASP calculated these cells. The undoped ones are our DFT code's.", "check_against_measurements": "This method missed its check: for six elements, differences between mean shifts were 0.32 V off, where 0.25 was allowed and predicting no change gives 0.44. That supports a large change's direction, and not its size. The other quantities are unchecked. No measured shift was compared for Ba. No measured shift was compared for Yb.", "limits": "There is no silicon channel, gate metal or fixed charge, and the layer was put at the interface by hand. The potentials have no explicit long-range electrostatics. PET-MAD's energies favour large dipoles more than r²SCAN's do, so it probably exaggerates differences between layers. The slab's free faces can set its gap. The melt's height is fixed by an assumed volume for each oxide, which the added thickness mostly repeats.", "note": "This is one small glass. Its step scatters from glass to glass by 0.6 to 1.2 V, depending on the layer, so only the mean of many is a prediction. A state's shares are of its weight inside VASP's PAW spheres, and another division would give other shares.", "zero_of_the_shifts": "The blank only adds HfO₂ to HfO₂, which should shift nothing, yet its vacuum step lies 0.26 ± 0.05 V from that of the stack with no layer, for an unknown cause. So the zero of these shifts is unsure by about that much, and those from the blank were mostly more negative than the measured ones.", "threshold_shift_of_all_cells_V": {"mean": -0.922, "standard_error": 0.08, "cells": 127, "mean_from_the_stack_with_no_layer": -0.654}, "r2SCAN": {"vacuum_step_hafnia_less_silica_eV": -0.58, "slab_gap_eV": 3.671, "highest_filled_state_shares": {"O": 0.87, "Si": 0.0, "Hf": 0.03, "Yb": 0.08, "Ba": 0.02}, "lowest_empty_state_shares": {"O": 0.34, "Si": 0.14, "Hf": 0.07, "Yb": 0.36, "Ba": 0.09}, "threshold_shift_V": -1.281, "largest_force_left_eV_per_angstrom": 0.428, "dopants": {"Ba": {"effective_coordination_number": 5.19, "oxygen_bond_angstrom": 2.718, "share_of_its_oxygens_on_Si": 0.55, "share_of_its_oxygens_on_Hf": 0.5}, "Yb": {"effective_coordination_number": 4.33, "oxygen_bond_angstrom": 2.134, "share_of_its_oxygens_on_Si": 0.5, "share_of_its_oxygens_on_Hf": 0.44}}, "Si_O_Si_bridges": 43, "oxygens_on_one_Si": 10, "O_O_bonds": 0}, "structure_from_the_learned_potentials": {"cell_angstrom": [10.5, 10.5, 29.0], "elements": "O O O O Si O Si O O O O O Si O O Si Si Si O Si Si O O O Si O Si O O Si O O O Si O O O O O Si Si O O Si O O O O O Si Si O O O O O O Si Si O Si O O O Si Si O O Si O O Si O Hf Hf O O O O O O O O O O O O Hf O O Hf Hf O O O Hf Hf O O Hf O Hf Hf O Hf Hf Hf Hf O O Hf O Hf O O O O O O O O O O Hf O O O O Hf Hf Hf Hf O O O O Hf O Hf O O Hf O O Yb O O Ba O O Ba O O Ba Yb O O Yb Ba Yb O O", "tags": "010011110010000101000110111100010010000011101100100010111111000110101101212112222211122112221222111211121121112222121111211121222112122222212111111111111111111111", "positions_angstrom": [[7.958, 3.794, 7.497], [6.338, 8.61, 9.869], [5.118, 6.359, 5.197], [9.864, 5.05, 5.946], [2.89, 9.648, 9.454], [0.899, 2.859, 9.701], [3.239, 4.692, 10.724], [6.379, 9.624, 12.333], [9.252, 0.925, 7.649], [0.346, 1.408, 5.516], [6.053, 6.044, 18.388], [6.62, 9.999, 7.511], [1.799, 3.466, 8.46], [5.679, 4.941, 7.286], [5.818, 0.955, 5.338], [1.612, 7.509, 10.96], [1.825, 1.175, 6.193], [7.246, 9.422, 10.95], [1.164, 7.209, 6.404], [4.845, 2.131, 5.889], [5.746, 4.946, 5.653], [2.92, 3.66, 11.905], [6.434, 3.664, 9.576], [1.703, 10.051, 6.199], [0.913, 1.398, 10.483], [6.028, 7.142, 13.687], [8.596, 5.689, 11.614], [7.708, 0.284, 10.1], [5.318, 7.782, 7.527], [0.31, 5.913, 6.978], [3.46, 8.271, 5.852], [2.149, 5.951, 10.985], [8.858, 8.914, 8.678], [5.643, 9.071, 8.46], [2.846, 8.544, 10.686], [2.117, 8.838, 8.277], [7.311, 4.863, 5.188], [4.976, 3.59, 5.137], [1.847, 2.175, 7.481], [2.095, 8.552, 6.679], [9.536, 7.517, 9.238], [0.737, 7.866, 12.289], [6.88, 9.125, 14.95], [9.296, 1.217, 6.019], [9.548, 4.43, 11.731], [3.117, 4.035, 9.23], [4.357, 10.012, 8.778], [9.771, 6.56, 8.003], [8.698, 6.601, 10.276], [6.4, 3.652, 7.97], [5.002, 7.804, 5.927], [8.697, 2.614, 5.443], [0.499, 7.759, 9.84], [8.28, 0.032, 5.47], [10.231, 0.421, 9.943], [3.901, 0.157, 16.198], [4.751, 5.175, 10.904], [8.984, 0.036, 8.999], [5.886, 8.73, 13.728], [5.93, 2.9, 12.058], [6.719, 10.214, 5.874], [3.318, 1.574, 5.615], [5.481, 2.404, 7.399], [0.662, 1.758, 12.034], [9.677, 8.243, 12.63], [8.514, 4.124, 6.001], [2.269, 0.531, 10.057], [6.064, 8.851, 5.249], [6.028, 4.164, 11.082], [8.723, 8.898, 11.45], [1.253, 4.799, 7.71], [3.595, 9.162, 15.582], [6.304, 2.472, 22.04], [9.773, 1.044, 17.974], [7.769, 2.469, 23.432], [5.774, 0.713, 20.33], [8.04, 4.036, 20.125], [1.051, 5.972, 22.043], [1.052, 9.476, 22.039], [1.054, 2.475, 22.049], [9.027, 9.485, 21.842], [3.815, 7.726, 23.798], [8.761, 10.378, 16.672], [5.456, 4.04, 20.219], [0.24, 9.396, 18.226], [6.621, 4.217, 23.861], [3.778, 9.486, 21.843], [9.771, 7.444, 18.332], [1.179, 4.841, 14.264], [3.814, 4.224, 23.809], [5.191, 7.72, 22.333], [7.774, 5.969, 23.431], [3.315, 2.905, 18.508], [1.376, 7.724, 23.851], [9.03, 2.473, 21.85], [5.185, 0.722, 22.331], [4.798, 4.225, 18.309], [4.377, 9.275, 14.074], [8.228, 7.92, 19.631], [10.435, 0.725, 22.334], [2.634, 0.496, 18.998], [4.706, 7.608, 18.469], [1.534, 9.539, 19.765], [6.627, 7.72, 23.857], [1.92, 6.161, 19.764], [2.525, 1.536, 17.014], [7.774, 9.473, 23.428], [1.892, 2.358, 19.912], [9.391, 7.551, 16.335], [8.771, 2.578, 17.137], [2.524, 5.972, 23.428], [6.301, 9.471, 22.043], [2.522, 2.473, 23.437], [9.061, 4.224, 23.805], [8.158, 0.719, 19.311], [1.37, 0.722, 23.861], [0.781, 0.78, 16.379], [1.357, 4.273, 20.265], [0.927, 6.304, 18.096], [2.946, 8.089, 19.43], [9.061, 0.721, 23.807], [5.646, 7.852, 20.28], [0.41, 0.801, 20.251], [7.47, 5.898, 19.819], [6.618, 0.722, 23.857], [4.289, 7.973, 16.465], [3.812, 0.725, 23.805], [1.373, 4.226, 23.863], [10.439, 7.725, 22.33], [6.996, 2.399, 19.91], [6.957, 9.543, 19.91], [10.438, 4.221, 22.337], [2.873, 2.819, 15.612], [9.028, 5.975, 21.846], [9.066, 7.726, 23.799], [3.781, 5.97, 21.845], [2.522, 9.476, 23.427], [3.778, 2.477, 21.851], [5.186, 4.218, 22.337], [6.056, 9.293, 18.15], [6.302, 5.968, 22.046], [7.095, 3.368, 16.242], [3.519, 5.794, 18.525], [0.827, 2.439, 18.237], [0.918, 3.922, 12.523], [5.322, 4.367, 16.337], [8.779, 5.734, 18.363], [0.057, 4.406, 16.537], [2.071, 8.78, 15.336], [9.574, 9.149, 13.904], [8.149, 1.827, 12.771], [8.061, 4.804, 15.257], [6.249, 2.632, 18.06], [3.458, 5.669, 14.972], [6.727, 0.038, 16.48], [6.688, 1.808, 15.082], [0.454, 7.659, 20.239], [7.876, 6.863, 14.928], [4.122, 1.791, 13.678], [0.059, 9.349, 15.785], [7.093, 5.196, 11.729], [8.911, 6.769, 12.894]]}, "structure_after_r2SCAN": {"cell_angstrom": [10.5, 10.5, 29.0], "elements": "O O O O Si O Si O O O O O Si O O Si Si Si O Si Si O O O Si O Si O O Si O O O Si O O O O O Si Si O O Si O O O O O Si Si O O O O O O Si Si O Si O O O Si Si O O Si O O Si O Hf Hf O O O O O O O O O O O O Hf O O Hf Hf O O O Hf Hf O O Hf O Hf Hf O Hf Hf Hf Hf O O Hf O Hf O O O O O O O O O O Hf O O O O Hf Hf Hf Hf O O O O Hf O Hf O O Hf O O Yb O O Ba O O Ba O O Ba Yb O O Yb Ba Yb O O", "tags": "010011110010000101000110111100010010000011101100100010111111000110101101212112222211122112221222111211121121112222121111211121222112122222212111111111111111111111", "positions_angstrom": [[7.958, 3.794, 7.497], [6.341, 8.613, 9.853], [5.118, 6.359, 5.197], [9.864, 5.05, 5.946], [2.888, 9.68, 9.445], [0.872, 2.864, 9.675], [3.271, 4.729, 10.702], [6.421, 9.827, 12.219], [9.252, 0.925, 7.649], [0.346, 1.408, 5.516], [6.135, 6.423, 18.033], [6.62, 9.999, 7.511], [1.799, 3.466, 8.46], [5.679, 4.941, 7.286], [5.818, 0.955, 5.338], [1.63, 7.55, 10.935], [1.825, 1.175, 6.193], [7.26, 9.489, 10.863], [1.164, 7.209, 6.404], [4.845, 2.131, 5.889], [5.746, 4.946, 5.653], [2.892, 3.707, 11.875], [6.465, 3.691, 9.56], [1.703, 10.051, 6.199], [0.914, 1.413, 10.472], [6.109, 7.41, 13.582], [8.627, 5.752, 11.663], [7.707, 0.335, 10.002], [5.318, 7.782, 7.527], [0.31, 5.913, 6.978], [3.46, 8.271, 5.852], [2.242, 6.03, 10.943], [8.858, 8.914, 8.678], [5.643, 9.071, 8.46], [2.849, 8.61, 10.688], [2.117, 8.838, 8.277], [7.311, 4.863, 5.188], [4.976, 3.59, 5.137], [1.847, 2.175, 7.481], [2.095, 8.552, 6.679], [9.534, 7.517, 9.242], [0.746, 7.947, 12.242], [6.826, 9.513, 14.826], [9.296, 1.217, 6.019], [9.644, 4.54, 11.791], [3.118, 4.043, 9.219], [4.357, 10.012, 8.778], [9.771, 6.56, 8.003], [8.703, 6.605, 10.278], [6.4, 3.652, 7.97], [5.002, 7.804, 5.927], [8.697, 2.614, 5.443], [0.513, 7.755, 9.809], [8.28, 0.032, 5.47], [10.26, 0.406, 9.927], [3.846, 0.434, 15.917], [4.8, 5.15, 10.918], [9.01, 0.034, 8.984], [5.905, 8.988, 13.608], [6.044, 2.856, 11.99], [6.719, 10.214, 5.874], [3.318, 1.574, 5.615], [5.481, 2.404, 7.399], [0.671, 1.751, 12.023], [9.688, 8.354, 12.529], [8.514, 4.124, 6.001], [2.282, 0.583, 10.01], [6.064, 8.851, 5.249], [6.106, 4.162, 11.082], [8.724, 8.935, 11.324], [1.253, 4.799, 7.71], [3.569, 9.426, 15.326], [6.406, 2.873, 21.7], [9.833, 1.411, 17.636], [7.871, 2.87, 23.092], [5.866, 1.113, 20.011], [8.082, 4.443, 19.806], [1.153, 6.373, 21.703], [1.153, 9.877, 21.7], [1.156, 2.876, 21.71], [9.129, 9.886, 21.502], [3.917, 8.127, 23.459], [8.832, 10.769, 16.316], [5.538, 4.441, 19.905], [0.307, 9.798, 17.921], [6.723, 4.618, 23.522], [3.88, 9.887, 21.503], [9.864, 7.851, 18.115], [1.196, 5.183, 14.154], [3.915, 4.625, 23.469], [5.293, 8.121, 21.993], [7.876, 6.37, 23.091], [3.338, 3.314, 18.151], [1.478, 8.126, 23.512], [9.131, 2.874, 21.51], [5.287, 1.123, 21.992], [4.85, 4.594, 18.02], [4.364, 9.486, 13.83], [8.292, 8.331, 19.358], [10.537, 1.126, 21.994], [2.678, 0.907, 18.66], [4.761, 7.957, 18.191], [1.616, 9.947, 19.45], [6.728, 8.121, 23.518], [1.994, 6.567, 19.5], [2.552, 1.906, 16.68], [7.876, 9.875, 23.089], [1.918, 2.77, 19.559], [9.459, 7.927, 16.134], [8.782, 2.921, 16.864], [2.625, 6.373, 23.089], [6.403, 9.872, 21.703], [2.624, 2.874, 23.097], [9.163, 4.625, 23.466], [8.182, 1.064, 18.924], [1.471, 1.123, 23.521], [0.819, 1.152, 16.038], [1.357, 4.669, 19.918], [1.021, 6.729, 17.842], [3.013, 8.497, 19.131], [9.162, 1.122, 23.467], [5.739, 8.197, 19.975], [0.484, 1.203, 19.923], [7.505, 6.308, 19.519], [6.72, 1.123, 23.518], [4.263, 8.261, 16.225], [3.913, 1.126, 23.465], [1.475, 4.627, 23.524], [10.54, 8.126, 21.99], [7.089, 2.79, 19.606], [7.014, 9.918, 19.617], [10.539, 4.622, 21.998], [2.959, 3.078, 15.213], [9.13, 6.376, 21.506], [9.167, 8.127, 23.459], [3.883, 6.371, 21.506], [2.624, 9.878, 23.087], [3.88, 2.878, 21.511], [5.288, 4.619, 21.997], [6.086, 9.625, 17.882], [6.404, 6.369, 21.707], [7.104, 3.696, 15.979], [3.612, 6.156, 18.362], [0.872, 2.807, 17.882], [0.954, 3.951, 12.63], [5.355, 4.717, 16.061], [8.87, 6.158, 18.131], [0.035, 4.861, 16.393], [2.057, 9.052, 15.019], [9.551, 9.407, 13.688], [8.25, 1.613, 12.811], [8.117, 5.15, 15.125], [6.287, 2.997, 17.776], [3.532, 5.876, 14.625], [6.803, 0.459, 16.348], [6.714, 2.11, 14.877], [0.54, 8.088, 19.943], [7.878, 7.169, 14.9], [4.2, 1.836, 13.412], [0.1, 9.688, 15.529], [7.137, 5.209, 11.762], [8.916, 6.911, 12.874]]}, "run_times": ["melt and quench of 2 cells with the learned potential PET-MAD, 64 runs (162 atoms): 2,030 to 5,521 s each on 4 vCPUs (AMD EPYC, Intel Xeon).", "r²SCAN relaxation in VASP, 128 runs (162 atoms): 865 to 6,816 s each on 16 vCPUs (AMD EPYC, Intel Xeon).", "HSE06 single point in VASP, 4 runs (162 atoms): 1,138 to 2,024 s each on 16 vCPUs (AMD EPYC, Intel Xeon)."]}